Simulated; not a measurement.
{"formula": "Ta2Pd9Te", "space_group": "P4/mmm", "property": "electric field gradients and quadrupole couplings", "method": {"name": "r²SCAN", "program": "our DFT code", "known_error": "In our tests on 74 crystals, 83 quadrupole couplings of various elements lay typically 10% from the measured ones, and within 25% four times in five, though small ones can be far off."}, "notes": ["The gradients are for atoms at rest. Vzz is the tensor's principal value of largest size. A coupling is the size of eQVzz/h, for the isotope's tabulated quadrupole moment Q (Stone, IAEA, INDC(NDS)-0833, 2021). A site's number counts its element's sites in the structure's order.", "Spin–orbit coupling is left out, which can move the gradients at and beside Ta and Te. In our tests it moved some heavy elements' by next to nothing, and Bi's in Bi₂Se₃ by over half."], "caution": "Some of these results are doubtful; see the notes after them.", "structure": {"cell": {"a": 3.954, "c": 12.237}, "sites": [["Ta", "2g", 0, 0, 0.3326], ["Pd", "1c", 0.5, 0.5, 0], ["Pd", "2e", 0, 0.5, 0.5], ["Pd", "2h", 0.5, 0.5, 0.3444], ["Pd", "4i", 0, 0.5, 0.1877], ["Te", "1a", 0, 0, 0]], "relaxed_in": "r²SCAN", "starting_structure": "a calculated one from the Alexandria database"}, "values": {"sites": {"Ta": {"Vzz_1e21_V_per_m2": 1.54, "asymmetry": 0.0, "isotope": "181Ta", "quadrupole_coupling_size_MHz": 118, "highest_NQR_line_MHz": 25.3}, "Pd1": {"Vzz_1e21_V_per_m2": -6.45, "asymmetry": 0.0, "Vzz_axis": "along c", "isotope": "105Pd", "quadrupole_coupling_size_MHz": 103, "highest_NQR_line_MHz": 30.9}, "Pd2": {"Vzz_1e21_V_per_m2": -7.85, "asymmetry": 0.15, "Vzz_axis": "at right angles to c", "isotope": "105Pd", "quadrupole_coupling_size_MHz": 125, "highest_NQR_line_MHz": 37.4}, "Pd3": {"Vzz_1e21_V_per_m2": -8.67, "asymmetry": 0.0, "Vzz_axis": "along c", "isotope": "105Pd", "quadrupole_coupling_size_MHz": 138, "highest_NQR_line_MHz": 41.5}, "Pd4": {"Vzz_1e21_V_per_m2": -10.3, "asymmetry": 0.41, "Vzz_axis": "at right angles to c", "isotope": "105Pd", "quadrupole_coupling_size_MHz": 164, "highest_NQR_line_MHz": 47.8}, "Te": {"Vzz_1e21_V_per_m2": 2.52, "asymmetry": 0.0}}}, "ground_state": {"method": "r²SCAN", "program": "our DFT code", "energy_above_hull_meV_per_atom": 47, "magnetic_order": "none"}, "notes_on_the_results": {"notes": ["By Löwdin's projections, Pd2's d orbitals hold 9.26 electrons, and dxy + dx²−y² − (dxz + dyz)/2 − dz² is −0.07, with z along the axis of Vzz; Pd3's d orbitals hold 9.25 electrons, and dxy + dx²−y² − (dxz + dyz)/2 − dz² is −0.09, with z along the axis of Vzz; Pd4's d orbitals hold 9.27 electrons, and dxy + dx²−y² − (dxz + dyz)/2 − dz² is −0.11, with z along the axis of Vzz. These counts move charge from anions to cations, so they compare only between sites with like neighbours, and to about 0.03 electron. A positive imbalance makes Vzz more positive, but uneven p orbitals, which aren't counted, often outweigh it.", "The gradient at Pd1, Pd2, Pd3 and Pd4 is what is left of large parts that cancel. In our repeats of gradients over 0.3 × 10²¹ V/m² that passed our other checks, our DFT code's and VASP's sizes differed by over a quarter at 3 of 36 sites of Pd and 12 of 55 of Pt.", "At Ta and Te, a coarser mesh of k-points may change the gradient by up to a quarter, or by 0.04 × 10²¹ V/m² where it is small."]}, "run_times": {"this_property": ["Our DFT code, r²SCAN single point with electric field gradients (12 atoms, 972 k-points): 11 s on 16 vCPUs (AMD EPYC).", "Our DFT code, r²SCAN single point with electric field gradients (12 atoms, 486 k-points): 23 s on 4 vCPUs (AMD EPYC).", "Our DFT code, r²SCAN single point (12 atoms, 486 k-points): 30 s on 4 vCPUs (AMD EPYC).", "Together these used 6.5 vCPU-minutes."]}}